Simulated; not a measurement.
{"series": "Ions by the loss of F from GeF₄₋ₙ(NH2)ₙ, in the gas", "what_changes": "the number of F ligands that NH2 replaces, n", "about": "These values are gathered from the members' own records, and the series may have further members that aren't given here. A pair of members is compared in the methods that have both. The methods disagree on it if two put it in opposite orders, each by more than any stated margin, and it's otherwise too close to tell if one is within that margin. Signs are counted likewise. A percentage is null where the mean size is within the margin. Agreement between methods doesn't show that they're right.", "quantities": [{"quantity": "the threshold at 0 K of dissociative attachment, with the electron on what is lost, in eV", "methods_and_checks": ["A threshold is the least energy that an electron has to bring for the parts at rest, with no barrier or resonance calculated, and a negative one means that the step gives out energy. Single points in PySCF, in a triple-zeta basis with diffuse functions (quadruple zeta for CCSD(T)), on ωB97X-D3(BJ) structures, with a shared spin–orbit shift and, unless the value is vertical, zero-point energy. A member may never have been made. Each ion has the lowest form that any start reached. Other isomers weren't searched for, and may lie lower. Thresholds of attachment aren't checked against measurements."], "members": [{"member": "e⁻ + GeF4 → GeF3 + F⁻", "ωB97M-V": 1.86, "PBE0-D3(BJ)": 1.86, "r²SCAN-D4": 1.88, "B2GP-PLYP-D3(BJ)": 1.93, "CCSD(T)": 2.09}, {"member": "e⁻ + GeF3(NH2) → GeF2(NH2) + F⁻", "ωB97M-V": 1.98, "PBE0-D3(BJ)": 1.94, "r²SCAN-D4": 1.93, "B2GP-PLYP-D3(BJ)": 2.01, "CCSD(T)": 2.16}, {"member": "e⁻ + GeF2(NH2)2 → GeF(NH2)2 + F⁻", "ωB97M-V": 2.21, "PBE0-D3(BJ)": 2.17, "r²SCAN-D4": 2.15, "B2GP-PLYP-D3(BJ)": 2.22, "CCSD(T)": 2.35}, {"member": "e⁻ + GeF(NH2)3 → Ge(NH2)3 + F⁻", "ωB97M-V": 2.27, "PBE0-D3(BJ)": 2.21, "r²SCAN-D4": 2.17, "B2GP-PLYP-D3(BJ)": 2.26, "CCSD(T)": 2.37}], "agreement": {"margin": 0.05, "all methods": {"on_each_member's_sign": {"agree": 4, "disagree": 0}, "on_each_pair's_order": {"agree": 4, "disagree": 0, "too_close_to_tell": 2}}, "PBE0-D3(BJ) against ωB97M-V": {"on_each_member's_sign": {"agree": 4, "disagree": 0}, "on_each_pair's_order": {"agree": 5, "disagree": 0, "too_close_to_tell": 1}, "mean_difference": -0.035, "mean_absolute_difference_as_percent_of_the_mean_size": 1.7, "mean_absolute_difference_in_changes_between_members_as_percent_of_their_mean_size": 12.3}, "r²SCAN-D4 against ωB97M-V": {"on_each_member's_sign": {"agree": 4, "disagree": 0}, "on_each_pair's_order": {"agree": 4, "disagree": 0, "too_close_to_tell": 2}, "mean_difference": -0.0475, "mean_absolute_difference_as_percent_of_the_mean_size": 2.8, "mean_absolute_difference_in_changes_between_members_as_percent_of_their_mean_size": 25.3}, "B2GP-PLYP-D3(BJ) against ωB97M-V": {"on_each_member's_sign": {"agree": 4, "disagree": 0}, "on_each_pair's_order": {"agree": 5, "disagree": 0, "too_close_to_tell": 1}, "mean_difference": 0.025, "mean_absolute_difference_as_percent_of_the_mean_size": 1.4, "mean_absolute_difference_in_changes_between_members_as_percent_of_their_mean_size": 17.8}, "CCSD(T) against ωB97M-V": {"on_each_member's_sign": {"agree": 4, "disagree": 0}, "on_each_pair's_order": {"agree": 5, "disagree": 0, "too_close_to_tell": 1}, "mean_difference": 0.163, "mean_absolute_difference_as_percent_of_the_mean_size": 7.8, "mean_absolute_difference_in_changes_between_members_as_percent_of_their_mean_size": 29.5}}}, {"quantity": "the threshold at 0 K of dissociative ionisation, in eV", "methods_and_checks": ["A threshold is the least energy that an electron has to bring for the parts at rest, with no barrier or resonance calculated, and a negative one means that the step gives out energy. Single points in PySCF, in a triple-zeta basis with diffuse functions (quadruple zeta for CCSD(T)), on ωB97X-D3(BJ) structures, with a shared spin–orbit shift and, unless the value is vertical, zero-point energy. A member may never have been made. Each ion has the lowest form that any start reached. Other isomers weren't searched for, and may lie lower. The check that follows covers only the members that are marked as within it. On 16 measured thresholds of dissociative ionisation (of halomethanes, three hydrides and three carbonyls), ωB97M-V is off by a mean of 0.25 eV (2.1%), which passes the limit of 3% that was set beforehand, as do its trends."], "members": [{"member": "e⁻ + GeF4 → GeF3⁺ + F + 2 e⁻", "ωB97M-V": 15.32, "PBE0-D3(BJ)": 15.23, "r²SCAN-D4": 15.37, "B2GP-PLYP-D3(BJ)": 15.36, "CCSD(T)": 15.46}, {"member": "e⁻ + GeF3(NH2) → GeF2(NH2)⁺ + F + 2 e⁻", "ωB97M-V": 13.8, "PBE0-D3(BJ)": 13.7, "r²SCAN-D4": 13.83, "B2GP-PLYP-D3(BJ)": 13.82, "CCSD(T)": 13.92}, {"member": "e⁻ + GeF2(NH2)2 → GeF(NH2)2⁺ + F + 2 e⁻", "ωB97M-V": 12.63, "PBE0-D3(BJ)": 12.51, "r²SCAN-D4": 12.66, "B2GP-PLYP-D3(BJ)": 12.63, "CCSD(T)": 12.74}, {"member": "e⁻ + GeF(NH2)3 → Ge(NH2)3⁺ + F + 2 e⁻", "ωB97M-V": 11.63, "PBE0-D3(BJ)": 11.5, "r²SCAN-D4": 11.66, "B2GP-PLYP-D3(BJ)": 11.62, "CCSD(T)": 11.73}], "agreement": {"margin": 0.05, "all methods": {"on_each_member's_sign": {"agree": 4, "disagree": 0}, "on_each_pair's_order": {"agree": 6, "disagree": 0}}, "PBE0-D3(BJ) against ωB97M-V": {"on_each_member's_sign": {"agree": 4, "disagree": 0}, "on_each_pair's_order": {"agree": 6, "disagree": 0}, "mean_difference": -0.11, "mean_absolute_difference_as_percent_of_the_mean_size": 0.8, "mean_absolute_difference_in_changes_between_members_as_percent_of_their_mean_size": 1.1}, "r²SCAN-D4 against ωB97M-V": {"on_each_member's_sign": {"agree": 4, "disagree": 0}, "on_each_pair's_order": {"agree": 6, "disagree": 0}, "mean_difference": 0.035, "mean_absolute_difference_as_percent_of_the_mean_size": 0.3, "mean_absolute_difference_in_changes_between_members_as_percent_of_their_mean_size": 0.5}, "B2GP-PLYP-D3(BJ) against ωB97M-V": {"on_each_member's_sign": {"agree": 4, "disagree": 0}, "on_each_pair's_order": {"agree": 6, "disagree": 0}, "mean_difference": 0.0125, "mean_absolute_difference_as_percent_of_the_mean_size": 0.1, "mean_absolute_difference_in_changes_between_members_as_percent_of_their_mean_size": 1.4}, "CCSD(T) against ωB97M-V": {"on_each_member's_sign": {"agree": 4, "disagree": 0}, "on_each_pair's_order": {"agree": 6, "disagree": 0}, "mean_difference": 0.117, "mean_absolute_difference_as_percent_of_the_mean_size": 0.9, "mean_absolute_difference_in_changes_between_members_as_percent_of_their_mean_size": 1.1}}}, {"quantity": "the threshold at 0 K of dissociative attachment, with the electron on what remains, in eV", "methods_and_checks": ["A threshold is the least energy that an electron has to bring for the parts at rest, with no barrier or resonance calculated, and a negative one means that the step gives out energy. Single points in PySCF, in a triple-zeta basis with diffuse functions (quadruple zeta for CCSD(T)), on ωB97X-D3(BJ) structures, with a shared spin–orbit shift and, unless the value is vertical, zero-point energy. A member may never have been made. Each ion has the lowest form that any start reached. Other isomers weren't searched for, and may lie lower. Thresholds of attachment aren't checked against measurements."], "members": [{"member": "e⁻ + GeF4 → GeF3⁻ + F", "ωB97M-V": 1.39, "PBE0-D3(BJ)": 1.42, "r²SCAN-D4": 1.55, "B2GP-PLYP-D3(BJ)": 1.54, "CCSD(T)": 1.66}, {"member": "e⁻ + GeF3(NH2) → GeF2(NH2)⁻ + F", "ωB97M-V": 2.46, "PBE0-D3(BJ)": 2.48, "r²SCAN-D4": 2.58, "B2GP-PLYP-D3(BJ)": 2.59, "CCSD(T)": 2.67}, {"member": "e⁻ + GeF2(NH2)2 → GeF(NH2)2⁻ + F", "ωB97M-V": 3.35, "PBE0-D3(BJ)": 3.36, "r²SCAN-D4": 3.43, "B2GP-PLYP-D3(BJ)": 3.46, "CCSD(T)": 3.51}, {"member": "e⁻ + GeF(NH2)3 → Ge(NH2)3⁻ + F", "ωB97M-V": 4.07, "PBE0-D3(BJ)": 4.05, "r²SCAN-D4": 4.1, "B2GP-PLYP-D3(BJ)": 4.14, "CCSD(T)": 4.15}], "agreement": {"margin": 0.05, "all methods": {"on_each_member's_sign": {"agree": 4, "disagree": 0}, "on_each_pair's_order": {"agree": 6, "disagree": 0}}, "PBE0-D3(BJ) against ωB97M-V": {"on_each_member's_sign": {"agree": 4, "disagree": 0}, "on_each_pair's_order": {"agree": 6, "disagree": 0}, "mean_difference": 0.01, "mean_absolute_difference_as_percent_of_the_mean_size": 0.7, "mean_absolute_difference_in_changes_between_members_as_percent_of_their_mean_size": 1.8}, "r²SCAN-D4 against ωB97M-V": {"on_each_member's_sign": {"agree": 4, "disagree": 0}, "on_each_pair's_order": {"agree": 6, "disagree": 0}, "mean_difference": 0.0975, "mean_absolute_difference_as_percent_of_the_mean_size": 3.5, "mean_absolute_difference_in_changes_between_members_as_percent_of_their_mean_size": 4.8}, "B2GP-PLYP-D3(BJ) against ωB97M-V": {"on_each_member's_sign": {"agree": 4, "disagree": 0}, "on_each_pair's_order": {"agree": 6, "disagree": 0}, "mean_difference": 0.115, "mean_absolute_difference_as_percent_of_the_mean_size": 4.1, "mean_absolute_difference_in_changes_between_members_as_percent_of_their_mean_size": 2.9}, "CCSD(T) against ωB97M-V": {"on_each_member's_sign": {"agree": 4, "disagree": 0}, "on_each_pair's_order": {"agree": 6, "disagree": 0}, "mean_difference": 0.18, "mean_absolute_difference_as_percent_of_the_mean_size": 6.4, "mean_absolute_difference_in_changes_between_members_as_percent_of_their_mean_size": 6.9}}}]}